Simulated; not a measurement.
{"formula": "TlNi(BO3)2", "space_group": "R-3", "property": "refractive index and optical absorption", "method": {"name": "r²SCAN+U by independent particles, moved to HSE06's gap, without excitons, local fields, phonons or spin–orbit coupling", "program": "dft", "known_error": "We have no test on magnets, and in our tests on 54 other crystals with direct gaps over 1.2 eV, it missed the refractive index measured below the gap by 3% on average."}, "notes": ["HSE06 can hold up moments and open a false gap in a compound that is really a metal, as many with one d electron or a mixed valence are.", "The onsets share the error of HSE06's gap. In our tests on 44 magnetic insulators of 3d metals, HSE06 missed the measured gap, mostly an edge of absorption, by 0.7 eV on average, and was usually too wide.", "Coordinates of k are in the reciprocal axes of the conventional cell.", "The remaining notes are on the crystal's structure and ground state.", "In our tests on oxides, the gap in r²SCAN with a U missed measured ones by 0.5 eV on average, and was about as often too wide as too narrow.", "r²SCAN+U can choose the wrong magnetic order, or give one to a crystal that really has none."], "caution": "Some of these results are doubtful; see the notes after them.", "values": {"refractive_index_at_long_wavelengths": 2.4, "electronic_permittivity": 5.75, "refractive_index_at_589_nm": 2.92, "refractive_index_at_589_nm_by_polarisation": {"across c": 3.13, "along c": 2.44}, "birefringence_at_long_wavelengths": 0.636, "birefringence_at_589_nm": 1.347, "abbe_number": null, "onset_of_direct_absorption_at_1_per_μm_eV": 1.81, "onset_above_band_gap_eV": 0.1, "onset_of_direct_absorption_at_10_per_μm_eV": 2.01, "direct_absorption_at_589_nm_per_μm": 13, "efficiency_of_an_ideal_solar_cell_0.5_μm_thick_by_direct_absorption_percent": 24.9}, "structure": {"cell": {"a": 4.75, "c": 15.23}, "sites": [["Tl", "3a", 0, 0, 0], ["Ni", "3b", 0, 0, 0.5], ["B", "6c", 0, 0, 0.24], ["O", "18f", 0.0311, 0.3036, 0.2428]], "relaxed_in": "r²SCAN+U (U = 2.4 eV on Ni)", "starting_structure": "a calculated one from the Alexandria database"}, "ground_state": {"method": "r²SCAN+U", "program": "dft", "energy_above_hull_meV_per_atom": 48, "magnetic_order": "ferromagnetic", "kind_of_order_is_decided_in_this_method": false}, "notes_on_the_results": {"notes": ["Every transition is moved up by 1.30 eV, which makes the least direct gap 1.81 eV, as in HSE06. The band gap in HSE06 is 1.71 eV, and without phonons nothing is absorbed between the two.", "The transition across r²SCAN+U's least direct gap, at a point near k = (0.47, −0.26, 0.33), is weak: its Kane energy 2|p|²/m is 0.08 eV, as a mean over polarisations (0.04 across c and 0.17 along c). No transition at that point up to 3.0 eV higher has a mean Kane energy of 1 eV.", "Some polarisation reaches 1 per μm at 1.81 eV, and at 1.90 eV all of them do, a spread of 0.08 eV. By axis, it is first reached at 1.82 eV across c and 1.81 eV along c.", "Up to 9 eV, the mean ε₂, smoothed by 0.1 eV, has peaks of 5.9 at 2.6 eV and 3.5 at 5.1 eV.", "Light of 589 nm lies above the direct gap, so the index there is the real part of a complex one, which we haven't tested and which can change fast with the wavelength. The mean index doesn't rise from 656 nm to 486, where it is 3.04 and 2.72, so it has no Abbe number.", "Sunlight (AM1.5G) offers 22.2 mA/cm² above the band gap of 1.71 eV, of which a film 500 nm thick on a mirror, with no reflection at its front, absorbs 19.2 by direct transitions. With only the radiative loss of a perfect absorber with that gap, a film's efficiency would be 24.9%. That is as uncertain as the absorption near the edge.", "The shift exceeds the gap that it corrects, so the strength of the absorption near the edge is uncertain. Where that absorption is strong, the index is uncertain too, even at long wavelengths. In a magnet one shift for all transitions is crude, and those within an ion's own shell, which colour many such crystals, are missing. Its magnetic order, with its orbitals, has less symmetry than the given structure, and so adds to any difference between polarisations. Domains, or warmth, would average that part out. If p, d or f levels of Tl form a band edge, spin–orbit coupling mixes them, which can brighten a weak or forbidden transition, though not one that parity forbids, and can shrink the spread between polarisations.", "The order of its spins splits polarisations that the given structure makes alike, so the spread of the onsets is unsure, and the birefringence may owe something to that order.", "The remaining notes are on the crystal's structure and ground state.", "The magnetic order is undecided, since the lowest states are too close to rank with confidence.", "A distortion to a lower symmetry strains the crystal by up to 2.9% and shifts atoms by up to 0.08 Å, which is averaged out in the structure that is given."]}, "run_times": {"this_property": ["HSE06 single point with band energies (10 atoms, 100 k-points, bands at 9 k-points, spin-polarised): 41 s on 16 vCPUs (Intel Xeon).", "r²SCAN+U single point with independent-particle optics (10 atoms, 432 k-points, 67 bands, k·p interpolation between the k-points, spin-polarised): 80 s on 16 vCPUs (Intel Xeon).", "r²SCAN+U single point with independent-particle optics (10 atoms, 432 k-points, 1 k-point for the optics, 18 empty bands, spin-polarised): 72 s on 16 vCPUs (Intel Xeon).", "Together these used 51 vCPU-minutes."]}}